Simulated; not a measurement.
{"step": "CH3CHCHC(CH3)O* → CH3CCHC(CH3)O* + H*", "face": "Ni₂Al₃(10-11)", "about": "Part of a network of reactions for the thermal atomic layer deposition of Ni2Al3 on itself. The slab was cut from the crystal at rev-vdW-DF2's lattice (a = 4.023, c = 4.895 Å), and is 8.5 Å thick, with its lowest 56% of atoms held and Al outermost. In rev-vdW-DF2 it had the lowest surface energy of 27 endings of 9 low-index faces that aren't polar, each in its smallest cell, at chemical potentials midway between those of the film's equilibria with its two neighbouring solids. In rev-vdW-DF2's tests of this slab with Cl, CO and an adatom, a finer k-mesh than the energies' moved an energy of adsorption by up to 0.01 eV (0.9%), a wider cell (where the site was the same) by 0.01 eV (0.9%), and more held layers by 0.04 eV (2.9%), where the percentages are of those energies' mean size.", "method": "Plane-wave PAW DFT in our DFT code. rev-vdW-DF2 made the structures and vibrations, from starts that learned potentials proposed, and r²SCAN+rVV10, optB88-vdW and RPBE are single points on those structures. optB88-vdW is close kin to rev-vdW-DF2, so their agreement shows little, and RPBE has no dispersion, so it binds large fragments too weakly. A star marks what is adsorbed. Each fragment is alone in its cell on a clean face, where a film that grows is crowded and rough. Energies are electronic, with no zero-point energy unless they say so. The slab is Al60Ni30, with its lowest 50 atoms held, in a cell of 1.21 nm² by 27.5 Å, with a dipole correction. Its k-mesh is 2×2 shifted for structures and 3×3 for energies, which are extrapolated from a Gaussian smearing of 0.2 eV. Each energy had a search for lower electronic states. rev-vdW-DF2's also tested for a magnet, and the other methods have spin only where it found one. Wavenumbers are with the slab held still, so by the reduced mass the stretch of a bond to one of its atoms is too low, by up to about half where that atom is much the lighter. Reactants and products are each at their lowest found, and apart, from runs that aren't among those timed here. Free molecules and solids were relaxed in rev-vdW-DF2 too, in cells and meshes of their own, and each method has one cutoff for them and the slab. Atoms count as bonded within 1.22 times the sum of their covalent radii plus 0.1 Å, and hollows of different stacking aren't told apart.", "search": "The learned potential PET-MAD began 18 scans and 40 guesses with the bonds half made, and refined the lowest, which it also tried at 24 other places. Another learned potential climbed from 32 copies of the lowest tops. DFT tried 4 of the lowest paths, and a lower one may exist. Moves between sites and conformers are taken to be faster than the step. One calculator jumped between all these structures, which is the likely cause of any warning on its trajectory's energy.", "known_errors": ["Against 15 barriers of small molecules on Ru, Rh, Ir and NiAl, derived from measurements (three are those of functionals that match molecular beams, one of them RPBE), the mean absolute error was 0.41 eV (46% of the mean size) in rev-vdW-DF2, 0.50 (55%) in r²SCAN+rVV10, 0.35 (39%) in optB88-vdW and 0.16 (18%) in RPBE. On average rev-vdW-DF2 put the 7 from the gas 0.56 eV (77%) too low, the 5 splittings on the surface 0.29 eV (31%) too low and the 3 recombinations 0.28 eV (22%) too high. In rev-vdW-DF2, 29 differences between them of over 0.2 eV (0.87 on average) were 58% off, and 86% had the right sign. So rev-vdW-DF2 missed our pass mark (0.2 eV and 25%, with differences under 50% off and 85% right in sign). RPBE met it. Trends between faces are barely tested. No measured case had a halogen, a precursor or a large ligand, or was on Mo or a silicide.", "A random 162 steps were searched again on PET-MAD alone, about three times as hard and from another seed. In rev-vdW-DF2 its top was over 0.1 eV lower (about 14% of a typical barrier) in 24, and that much higher in 11. Only 10 of the lower ones were converged saddles that lead to the products, and those were at most 0.5 eV lower.", "As a test of the program alone, VASP made r²SCAN+rVV10 single points on the same structures for 1099 steps of smaller fragments without spin. Its barriers differed from our DFT code's by a mean 0.004 eV (0.6% of their mean size), and by at most 0.03."], "outcome": "The top is a saddle that was converged on DFT's forces, with a negative curvature along its mode. DFT relaxations from its two sides gave the structures before and after it. Those could stop at 0.05 eV/Å, so either may be a shelf and no true minimum.", "top_above_the_reactants_eV": {"rev-vdW-DF2": 1.6, "r²SCAN+rVV10": 1.66, "optB88-vdW": 1.56, "RPBE": 1.92, "range": "0.36 eV, 21% of their mean size (0.10 eV without RPBE)"}, "top_above_the_free_molecule_eV": {"rev-vdW-DF2": -1.58, "r²SCAN+rVV10": -1.75, "optB88-vdW": -1.72, "RPBE": -0.08, "range": "1.67 eV, 130% of their mean size (0.17 eV without RPBE)", "signs": "agree"}, "reaction_energy_eV": {"rev-vdW-DF2": 0.42, "r²SCAN+rVV10": 0.41, "optB88-vdW": 0.39, "RPBE": 0.51, "range": "0.12 eV, 28% of their mean size (0.03 eV without RPBE)", "signs": "agree"}, "rates": {"about": "By transition-state theory, at kT/h over the highest in free energy of the top and the two sides, with no tunnelling, diffusion or count of equivalent paths. Where two fragments meet, a constant is per site, and is to be multiplied by both coverages. The adsorbate's atoms vibrate harmonically on a rigid slab, with imaginary modes and those under 50 cm⁻¹ raised to that, which understates the entropy of what is loosely bound.", "°C": [200, 300, 400], "forward": {"rev-vdW-DF2_zero_point_change_to_the_top_eV": -0.25, "rev-vdW-DF2_prefactor_over_the_top_at_300_°C_per_s": "2.8e+12", "log10_rate_constant_per_s": {"rev-vdW-DF2": [-2.0, 0.6, 2.4], "r²SCAN+rVV10": [-2.7, 0.0, 1.9], "optB88-vdW": [-1.6, 0.9, 2.7], "RPBE": [-5.4, -2.2, 0.0], "range": [3.8, 3.1, 2.7], "range_without_RPBE": [1.1, 0.9, 0.8]}}, "backward": {"rev-vdW-DF2_zero_point_change_to_the_top_eV": -0.1, "rev-vdW-DF2_prefactor_over_the_top_at_300_°C_per_s": "3.2e+12", "log10_rate_constant_per_s": {"rev-vdW-DF2": [1.0, 3.0, 4.5], "r²SCAN+rVV10": [0.2, 2.3, 3.9], "optB88-vdW": [1.0, 3.1, 4.5], "RPBE": [-1.6, 0.9, 2.7], "range": [2.6, 2.2, 1.8], "range_without_RPBE": [0.8, 0.8, 0.6]}}, "from_the_gas": {"about": "Of an ideal gas that is trapped at every collision, and then either leaves or takes this step, on 15 sites a nm².", "collisions_per_site_and_s_at_10_Pa": [8800.0, 8000.0, 7400.0], "log10_chance_per_collision": {"rev-vdW-DF2": [0.0, 0.0, 0.0], "r²SCAN+rVV10": [0.0, 0.0, 0.0], "optB88-vdW": [0.0, 0.0, 0.0], "RPBE": [-3.7, -4.1, -4.3], "range": [3.7, 4.1, 4.3], "range_without_RPBE": [0.0, 0.0, 0.0]}}}, "in_rev-vdW-DF2": {"apart": {"CH3CHCHC(CH3)O*": "C to 1 Al (×2); O to 1 Al", "CH3CCHC(CH3)O*": "C to 2 Al; C to 1 Al; O to 1 Al", "H*": "H to 1 Al"}, "along_the_path": {"before": {"eV_against_the_top_on_the_structures_mesh": -1.27, "parting_C5–H6_Å": 1.11, "bonded": "C to 1 Al (×3); O to 2 Al"}, "top": {"eV_against_the_top_on_the_structures_mesh": 0.0, "parting_C5–H6_Å": 1.89, "bonded": "C to 2 Al; H to 1 Al; C to 1 Al (×2); O to 2 Al"}, "after": {"eV_against_the_top_on_the_structures_mesh": -0.53, "parting_C5–H6_Å": 3.15, "bonded": "C to 2 Al; H to 1 Al; C to 1 Al (×2); O to 2 Al"}}, "at_the_top": {"bonds_to_the_slab_Å": {"C5–Al(s)": [2.08, 2.51], "H6–Al(s)": [1.74], "C7–Al(s)": [2.05], "C9–Al(s)": [2.04], "O14–Al(s)": [1.86, 1.93]}, "own_bonds_Å": {"C1–C5": 1.51, "C5–C7": 1.47, "C7–C9": 1.53, "C9–C10": 1.52, "C9–O14": 1.57}, "bader_charge_e": -3.28, "bader_charges_e": {"C1": 0.01, "C5": -0.57, "C7": -0.52, "C9": -0.26, "C10": 0.03, "O14": -1.44}, "work_function_eV": {"clean": 3.87, "with_it": 3.7}, "largest_move_of_a_slab_atom_Å": 0.42, "wavenumbers_cm-1": "752i 85 141 157 162 191 225 244 273 305 351 431 472 482 518 545 599 630 854 906 938 956 989 1035 1067 1090 1148 1248 1287 1324 1339 1401 1418 1423 1429 2878 2893 2895 2948 2953 2988 2998", "structure_Å": "C1 0.00 0.00 3.12; H2 0.35 -1.04 3.14; H3 0.31 0.51 4.05; H4 -1.11 -0.04 3.12; C5 0.47 0.73 1.89; H6 2.32 0.41 1.74; C7 0.25 2.18 1.97; H8 -0.27 2.48 2.90; C9 1.29 3.25 1.59; C10 2.03 3.70 2.84; H11 2.57 2.83 3.26; H12 1.34 4.08 3.61; H13 2.78 4.48 2.61; O14 0.55 4.54 1.09; Al(s) 0.32 -0.42 0.17; Al(s) -0.50 2.16 0.06; Al(s) 3.05 0.23 0.18; Al(s) 2.41 2.80 -0.05; Al(s) -1.03 4.93 0.05; Al(s) 1.59 5.61 -0.01"}}, "notes": ["No barrier was sought between the gas and its adsorbed state."], "run_times": ["a search for a fragment's poses with the learned potential PET-MAD (104 atoms): 1,302 s on 16 vCPUs (Intel Xeon).", "a search for a step's saddles with the learned potential PET-MAD (104 atoms): 1,154 s on 16 vCPUs (AMD EPYC).", "rev-vdW-DF2 search for a saddle and its ends in our DFT code, with the learned potential PET-MAD choosing the steps, 2 runs (104 atoms): 782 to 905 s each on 16 vCPUs (AMD EPYC, Intel Xeon).", "rev-vdW-DF2 relaxation of a slab in our DFT code (90 atoms): 31 s on 16 vCPUs (AMD EPYC).", "rev-vdW-DF2 single point on a slab in our DFT code, with a search for lower electronic states, 3 runs (90 to 104 atoms): 22 to 1,132 s each on 16 vCPUs (AMD EPYC, Intel Xeon).", "r²SCAN+rVV10 single point on a slab in our DFT code, with a search for lower electronic states, 2 runs (90 to 104 atoms): 209 to 343 s each on 16 vCPUs (Intel Xeon).", "optB88-vdW single point on a slab in our DFT code, with a search for lower electronic states, 2 runs (90 to 104 atoms): 78 to 123 s each on 16 vCPUs (AMD EPYC, Intel Xeon).", "RPBE single point on a slab in our DFT code, with a search for lower electronic states, 2 runs (90 to 104 atoms): 130 to 205 s each on 16 vCPUs (Intel Xeon).", "searches for saddles and their ends with a learned potential, and not DFT (104 atoms): 10 s on one shared H100.", "rev-vdW-DF2 force constants of an adsorbate by finite differences in our DFT code, 3 runs (104 atoms): 389 to 1,381 s each on 16 vCPUs (AMD EPYC, Intel Xeon)."]}